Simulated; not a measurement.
{"formula": "Cu", "space_group": "R-3m", "property": "plasma frequency and Fermi velocity", "method": {"name": "r²SCAN", "program": "The DFT code and BoltzTraP2 26.3.1", "known_error": "In our tests on 28 metals, its plasma frequencies missed the measured ones by 13% in the median and were mostly too high, most of all in the magnets Fe and FeSn, at 1.7 and 2.6 times the measured."}, "notes": ["BoltzTraP2 interpolated the bands from 595 irreducible k-points. The sums over the Fermi surface are at 300 K, without spin–orbit coupling. The plasma frequency is Drude's, unscreened. All electrons are taken to have one mean free path λ, which isn't calculated. Correlations that make electrons heavier are left out."], "caution": "The crystal's structure or ground state is in some doubt; see the notes after the results.", "structure": {"cell": {"a": 2.526, "c": 18.635}, "sites": [["Cu", "3a", 0, 0, 0], ["Cu", "6c", 0, 0, 0.2224]], "relaxed_in": "r²SCAN", "starting_structure": "a calculated one from the Alexandria database"}, "values": {"plasma_frequency_eV": 8.77, "rms_fermi_velocity_1e5_m_per_s": 10.8, "resistivity_times_mean_free_path_1e-16_ohm_m2": 6.97, "lowest_plasma_frequency_eV": 8.57, "highest_plasma_frequency_eV": 8.86, "resistivity_times_mean_free_path_along_best_axis_1e-16_ohm_m2": 6.64, "resistivity_times_mean_free_path_along_worst_axis_1e-16_ohm_m2": 7.72}, "measured": ["Measured on Cu (Fm-3m): plasma energy 9.3 eV (bulk).", "Measured on Cu (Fm-3m): plasma energy 8.8 eV (Drude fit to optical data).", "Measured on Cu (Fm-3m): plasma energy 9.3 eV (bulk, Drude parameter)."], "ground_state": {"method": "r²SCAN", "program": "dft", "energy_above_hull_meV_per_atom": 6, "magnetic_order": "none"}, "notes_on_the_results": {"notes": ["The plasma frequency is 8.86 eV in the ab plane and 8.57 along c, with a root mean square of 8.77. On their own k-mesh, these sums have 0.29 states per eV and atom at the Fermi level.", "The resistivity times λ is 6.64 × 10⁻¹⁶ Ω m² in the ab plane and 7.72 along c, with a harmonic mean of 6.97.", "The remaining notes are on the crystal's structure and ground state.", "Another structure of this formula, a measured one (COD 9013014) in space group Fm-3m, lies 6 meV per atom below the crystal."]}, "run_times": {"this_property": ["r²SCAN single point with band energies, 3 runs (3 atoms, 1,600 k-points): from 9 s (bands at 256 k-points) to 9 s (bands at 320 k-points) on 4 vCPUs (AMD EPYC), summing to 27 s.", "BoltzTraP2, band interpolation and Boltzmann transport, 2 runs (3 atoms, 3 bands): 9 s (256 irreducible k-points) and 9 s (595 irreducible k-points) on 4 vCPUs (AMD EPYC).", "Together these used 3.0 vCPU-minutes."]}}